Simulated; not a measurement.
{"formula": "C3H6N2O", "space_group": "I4_1/a", "property": "band gap", "method": {"name": "HSE06, without phonons or spin–orbit coupling, but for the values that name the coupling", "program": "dft", "known_error": "In our tests on crystals of molecules or rare-gas atoms, HSE06's gap was 2 to 4.6 eV narrower than our G₀W₀'s and 3.8 narrower than one measured band gap, though 0.3 above one edge of absorption."}, "notes": ["Coordinates of k are in the reciprocal axes of the conventional cell."], "structure": {"origin_choice": 2, "cell": {"a": 7.516, "c": 13.039}, "sites": [["C", "8e", 0, 0.25, 0.3251], ["C", "16f", 0.0079, 0.1482, 0.7575], ["H", "16f", 0.0132, 0.5191, 0.893], ["H", "16f", 0.086, 0.4145, 0.7051], ["H", "16f", 0.1423, 0.1051, 0.736], ["O", "8e", 0, 0.25, 0.02], ["N", "16f", 0.0308, 0.3944, 0.8642]], "relaxed_in": "r²SCAN+rVV10", "starting_structure": "a measured one from the Crystallography Open Database"}, "values": {"band_gap_eV": 6.56, "gap_type": "indirect", "valence_top_at": "Γ", "conduction_bottom_at": "zone-boundary point k = (0.5, 0, 0.5)", "least_direct_gap_eV": 6.64, "least_direct_gap_at": "Γ", "band_gap_with_spin_orbit_eV": 6.56}, "ground_state": {"method": "r²SCAN+rVV10", "program": "dft", "energy_above_hull_meV_per_atom": 110, "band_gap_eV": 5.46, "magnetic_order": "none"}, "notes_on_the_results": {"notes": ["Spin–orbit coupling doesn't change the gap in r²SCAN on this structure, and so is taken not to change HSE06's."]}, "run_times": {"this_property": ["HSE06 single point with band energies (48 atoms, 16 k-points, bands at 3 k-points): 15 s on 16 vCPUs (AMD EPYC).", "r²SCAN single point (48 atoms, 3×3×3 k-mesh): 8 s on 4 vCPUs (Intel Xeon).", "r²SCAN single point (48 atoms, 5×5×5 k-mesh): 7 s on 16 vCPUs (AMD EPYC).", "r²SCAN single point with band energies, 2 runs (48 atoms, 3×3×3 k-mesh): 6 s (bands at 26 k-points) and 7 s (bands at 35 k-points) on 16 vCPUs (AMD EPYC).", "r²SCAN+SOC single point with band energies (48 atoms, 3×3×3 k-mesh, with a search for the band edges over many further k-points): 9 s on 16 vCPUs (AMD EPYC).", "Together these used 12 vCPU-minutes.", "Of these, the runs added for a study of the band edges with spin–orbit coupling (methods run: r²SCAN, r²SCAN+SOC) used 8.3 vCPU-minutes.", "A calculation may also rest on runs that weren't added for it."]}}